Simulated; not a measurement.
{"formula": "Pb4Zr3TiO12", "space_group": "Cm", "property": "band gap", "method": {"name": "HSE06, without phonons or spin–orbit coupling, but for the values that name the coupling", "program": "dft", "known_error": "In our tests on 25 oxides of early transition metals to which it gave 2 to 4 eV, HSE06 missed the measured gap, mostly an edge of absorption, by 0.4 eV on average, and was usually too wide."}, "notes": ["Whether the gap is direct is left open, since the calculated cell is nearly 4 copies of a smaller one, whose bands it folds together.", "The change that spin–orbit coupling makes to the gap is from HSE06 made self-consistent with it."], "structure": {"cell": {"a": 11.717, "b": 11.62, "c": 4.187, "beta": 91.04}, "sites": [["Pb", "2a", 0, 0, 0], ["Pb", "2a", 0.4882, 0, 0.0007], ["Pb", "4b", 0.2388, 0.2431, 0.9941], ["Zr", "2a", 0.7169, 0, 0.5518], ["Zr", "4b", 0.4684, 0.2524, 0.5506], ["Ti", "2a", 0.2217, 0, 0.5313], ["O", "2a", 0.2031, 0, 0.1003], ["O", "2a", 0.697, 0, 0.0725], ["O", "4b", 0.0772, 0.3811, 0.5991], ["O", "4b", 0.085, 0.1171, 0.6028], ["O", "4b", 0.324, 0.1224, 0.5955], ["O", "4b", 0.3277, 0.3656, 0.5997], ["O", "4b", 0.4475, 0.2468, 0.0699]], "relaxed_in": "r²SCAN", "starting_structure": "a calculated one from the Open Quantum Materials Database"}, "values": {"band_gap_eV": 3.98, "gap_type": null, "least_direct_gap_eV": null, "band_gap_with_spin_orbit_eV": 3.73}, "ground_state": {"method": "r²SCAN", "program": "dft", "energy_above_hull_meV_per_atom": 34, "band_gap_eV": 3.36, "band_gap_with_spin_orbit_eV": 3.11, "magnetic_order": "none"}, "run_times": {"this_property": ["HSE06 single point with band energies, 2 runs (20 atoms): 23 s (12 k-points, bands at 1 k-point) and 43 s (24 k-points, bands at 2 k-points) on 16 vCPUs (AMD EPYC).", "HSE06+SOC single point with band energies (20 atoms, 12 k-points, bands at 1 k-point): 3.0 min on 16 vCPUs (AMD EPYC).", "Together these used 66 vCPU-minutes."]}}